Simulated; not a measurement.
{"formula": "Ta6NbIr", "space_group": "Cmmm", "property": "plasma frequency and Fermi velocity", "method": {"name": "r²SCAN", "program": "The DFT code and BoltzTraP2 26.3.1", "known_error": "In our tests on 28 metals, its plasma frequencies missed the measured ones by 13% in the median and were mostly too high, most of all in the magnets Fe and FeSn, at 1.7 and 2.6 times the measured."}, "notes": ["BoltzTraP2 interpolated the bands from 622 irreducible k-points. The sums over the Fermi surface are at 300 K, without spin–orbit coupling. The plasma frequency is Drude's, unscreened. All electrons are taken to have one mean free path λ, which isn't calculated. Correlations that make electrons heavier are left out."], "structure": {"cell": {"a": 6.534, "b": 9.186, "c": 4.62}, "sites": [["Ta", "4e", 0.25, 0.25, 0], ["Ta", "4h", 0.2511, 0, 0.5], ["Ta", "4j", 0, 0.2479, 0.5], ["Nb", "2a", 0, 0, 0], ["Ir", "2b", 0.5, 0, 0]], "relaxed_in": "r²SCAN", "starting_structure": "a calculated one from the Alexandria database"}, "values": {"plasma_frequency_eV": 5.51, "rms_fermi_velocity_1e5_m_per_s": 4.67, "resistivity_times_mean_free_path_1e-16_ohm_m2": 8.57, "lowest_plasma_frequency_eV": 4.89, "highest_plasma_frequency_eV": 6.33, "resistivity_times_mean_free_path_along_best_axis_1e-16_ohm_m2": 6.73, "resistivity_times_mean_free_path_along_worst_axis_1e-16_ohm_m2": 10.1}, "ground_state": {"method": "r²SCAN", "program": "dft", "energy_above_hull_meV_per_atom": 40, "magnetic_order": "none"}, "notes_on_the_results": {"notes": ["The plasma frequency is 6.33 eV along a, 5.22 along c and 4.89 along b, with a root mean square of 5.51. On their own k-mesh, these sums have 0.92 states per eV and atom at the Fermi level.", "The resistivity times λ is 6.73 × 10⁻¹⁶ Ω m² along a, 9.80 along c and 10.1 along b, with a harmonic mean of 8.57."]}, "run_times": {"this_property": ["r²SCAN single point with band energies (8 atoms, 360 k-points, bands at 96 k-points): 11 s on 4 vCPUs (AMD EPYC).", "r²SCAN single point with band energies, 4 runs (8 atoms, 360 k-points): from 11 s (bands at 244 k-points) to 15 s (bands at 320 k-points) on 16 vCPUs (AMD EPYC), summing to 53 s.", "BoltzTraP2, band interpolation and Boltzmann transport, 3 runs (8 atoms, 7 bands): from 10 s (96 irreducible k-points) to 11 s (622 irreducible k-points) on 4 vCPUs (AMD EPYC), summing to 32 s.", "Together these used 17 vCPU-minutes."]}}